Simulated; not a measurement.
{"formula": "AgAuV2S4", "space_group": "P-3m1", "property": "band gap", "method": {"name": "HSE06, without phonons or spin–orbit coupling, but for the values that name the coupling", "program": "dft", "known_error": "In our tests on 44 magnetic insulators of 3d metals, HSE06 missed the measured gap, mostly an edge of absorption, by 0.7 eV on average, and was usually too wide."}, "notes": ["Whether the gap is direct is judged in the zone of the magnetic cell, which is twice as large as the crystal's primitive cell and folds its bands.", "HSE06 can open a false gap in a magnetic chalcogenide, pnictide or intermetallic compound of V, Cr, Fe, Co or Ni that is really a metal, or make a real gap far too wide: in one of our tests three times the measured one.", "That is with the moments along c, and is only an estimate, since a magnet's band edges may be other states in the two methods.", "The remaining notes are on the crystal's structure and ground state.", "r²SCAN can choose the wrong magnetic order, or give one to a crystal that really has none."], "caution": "The crystal's structure or ground state is in some doubt; see the notes after the results.", "values": {"band_gap_eV": 0.24, "gap_type": "direct", "least_direct_gap_eV": 0.24, "band_gap_with_spin_orbit_eV": 0.24, "sizes_of_the_largest_moments_within_atomic_spheres_μB": {"V": 1.26}}, "structure": {"cell": {"a": 3.25, "c": 15.154}, "sites": [["Ag", "1a", 0, 0, 0], ["Au", "1b", 0, 0, 0.5], ["V", "2d", "1/3", "2/3", 0.2524], ["S", "2c", 0, 0, 0.1581], ["S", "2c", 0, 0, 0.3465]], "relaxed_in": "r²SCAN", "starting_structure": "a calculated one from the Open Quantum Materials Database"}, "ground_state": {"method": "r²SCAN", "program": "dft", "energy_above_hull_meV_per_atom": 4, "band_gap_eV": 0.09, "band_gap_with_spin_orbit_eV": 0.09, "magnetic_order": "antiferromagnetic"}, "notes_on_the_results": {"notes": ["Spin–orbit coupling doesn't change the gap in r²SCAN on this structure, and so is taken not to change HSE06's.", "The coupling changes the ground state's gap by at most a third, and on average narrows its direct gaps by under a third of the least one, so the bands are taken not to be inverted by it.", "The remaining notes are on the crystal's structure and ground state.", "In its magnetic order, a distortion strains the crystal by up to 0.5% and shifts atoms by up to 0.04 Å, which is averaged out in the structure that is given.", "Calculated moments can open a gap as narrow as this crystal's in one that is really a metal, as r²SCAN's do in TaSe₂, though a real gap may also be wider."]}, "run_times": {"this_property": ["HSE06 single point with band energies, 3 runs (16 atoms, 30 k-points, spin-polarised): from 46 s to 60 s (both of those: bands at 12 k-points) on 16 vCPUs (AMD EPYC), summing to 2.5 min.", "PBEsol+U single point, 4 runs (16 atoms, 15 k-points, spin-polarised): 16 to 55 s each on 4 vCPUs (AMD EPYC), summing to 2.1 min.", "PBEsol+U search for the lowest filling of the orbitals (16 atoms, 15 k-points, spin-polarised, light settings): 2.8 min on 4 vCPUs (AMD EPYC).", "PBEsol+U single point (16 atoms, 15 k-points, spin-polarised): 10 s on 4 vCPUs (AMD EPYC).", "Together these used 61 vCPU-minutes."]}}